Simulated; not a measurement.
{"formula": "NaMnSeS", "space_group": "Pmmn", "property": "magnetic ground state among collinear orders", "method": {"name": "r²SCAN", "program": "dft", "known_error": "On insulators without a U in our tests, it told rightly whether a magnet has a net moment or is an antiferromagnet in 124 of 135, missed measured ordered moments by 0.4 μB on average, and gave an order to 9 of 22 that really have none. Its competing phases and elements may have used any of our builds. Put on one zero, their energies agreed within 0.13 meV per atom in nine of ten, but about one magnetic run in fifty ended in another state."}, "notes": ["The moments are spins alone, and a site's is that within a sphere whose radius is about 0.4 of its atom's shortest bond."], "caution": "Some of these results are doubtful; see the notes after them.", "structure": {"origin_choice": 2, "cell": {"a": 3.539, "b": 5.753, "c": 7.96}, "sites": [["Na", "2a", 0.25, 0.25, 0.1374], ["Mn", "2a", 0.25, 0.25, 0.6113], ["Se", "2b", 0.25, 0.75, 0.1706], ["S", "2b", 0.25, 0.75, 0.5848]], "relaxed_in": "r²SCAN", "starting_structure": "a calculated one, made by putting other elements into a structure from the Materials Project or the Crystallography Open Database and relaxing it with the learned potential PET-OMat"}, "values": {"magnetic_order": "antiferromagnetic", "kind_of_order_is_decided_in_this_method": true, "net_moment_μB_per_formula_unit": 0.0, "site_moments_μB": {"Mn": [3.67, -3.67]}, "list_of_orders": [{"order": "the ground state's order (spins opposed in all of the Mn–Mn pairs at 3.56 Å, half at 3.85 Å, all at 5.81 Å and half at 7.02 Å)", "energy_meV_per_magnetic_atom": -73}, {"order": "spins opposed in none of the Mn–Mn pairs at 3.56 Å, half at 3.85 Å, all at 5.81 Å and half at 7.02 Å", "energy_meV_per_magnetic_atom": -56}, {"order": "spins opposed in all of the Mn–Mn pairs at 3.56 Å, half at 3.85 Å, none at 5.81 Å and half at 7.02 Å", "energy_meV_per_magnetic_atom": -42}, {"order": "spins opposed in none of the Mn–Mn pairs at 3.56 Å, all at 3.85 Å, none at 5.81 Å and none at 7.02 Å", "energy_meV_per_magnetic_atom": -32}, {"order": "parallel spins", "energy_meV_per_magnetic_atom": 0}]}, "ground_state": {"method": "r²SCAN", "program": "dft", "energy_above_hull_meV_per_atom": 1}, "notes_on_the_results": {"notes": ["By their coarse meshes of k-points, the list's energies can be several meV off.", "Spins are opposed in all of the Mn–Mn pairs at 3.54 Å and in half at 3.81 Å. The spins form alternating (110) layers, 3.0 Å apart. The pairs that S bridges at over 140° are Mn–S–Mn at 5.75 Å (172°), all opposed.", "This is the lowest state found from seven collinear starts. The list's distances and energies, per Mn, are from rougher runs with fewer k-points, on the structure relaxed from parallel spins. With the two compared states relaxed and with the full k-points, this state lies 77 meV per Mn below parallel spins. The list leaves out further states, from −30 up. In the list, the state at 0 is a metal.", "In its magnetic order, a distortion strains the crystal by up to 0.3%, which is averaged out in the structure that is given.", "Without a U, the gap in r²SCAN of a compound with moments on an open d shell can be several times too narrow."]}}